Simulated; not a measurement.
{"formula": "Cs2N2F", "space_group": "C2/m", "property": "magnetic ground state among collinear orders", "method": {"name": "r²SCAN+rVV10", "program": "dft", "known_error": "On insulators without a U in our tests, it told rightly whether a magnet has a net moment or is an antiferromagnet in 124 of 135, missed measured ordered moments by 0.4 μB on average, and gave an order to 9 of 22 that really have none. Its competing phases and elements may have used any of our builds. Put on one zero, their energies agreed within 0.13 meV per atom in nine of ten, but about one magnetic run in fifty ended in another state."}, "notes": ["The moments are spins alone, and a site's is that within a sphere whose radius is about 0.4 of its atom's shortest bond."], "caution": "Some of these results are doubtful; see the notes after them.", "structure": {"cell": {"a": 7.74, "b": 4.204, "c": 8.35, "beta": 112.14}, "sites": [["Cs", "4i", 0.2483, 0, 0.7873], ["N", "4i", 0.451, 0, 0.5382], ["F", "2a", 0, 0, 0]], "relaxed_in": "r²SCAN+rVV10", "starting_structure": "a calculated one from the Alexandria database"}, "values": {"magnetic_order": "antiferromagnetic", "kind_of_order_is_decided_in_this_method": true, "net_moment_μB_per_formula_unit": 0.0, "site_moments_μB": {"N": [0.1, -0.1]}, "list_of_orders": [{"order": "spins opposed in half of the N–N pairs at 3.63 Å and all at 7.46 Å", "energy_meV_per_magnetic_atom": -5.8}, {"order": "the ground state's order (spins opposed in half of the N–N pairs at 3.63 Å and none at 7.46 Å)", "energy_meV_per_magnetic_atom": -5.6}, {"order": "spins opposed in none of the N–N pairs at 3.63 Å and all at 7.46 Å", "energy_meV_per_magnetic_atom": -0.8}, {"order": "parallel spins", "energy_meV_per_magnetic_atom": 0}]}, "ground_state": {"method": "r²SCAN+rVV10", "program": "dft", "energy_above_hull_meV_per_atom": 21}, "notes_on_the_results": {"notes": ["By their coarse meshes of k-points, the list's energies can be several meV off.", "Spins are parallel out to 1.16 Å, and opposed in half of the N–N pairs at 3.61 Å and in all at 4.20 Å. Each spin is spread over several atoms or lies between them. The spin density's absolute value adds up to 0.76 μB per formula unit, and the moments within atomic spheres, without their signs, to 0.21. The state that counts as parallel spins has a net moment of 0.58 μB per formula unit.", "This is the lowest state found from 17 collinear starts. The list's distances and energies, per N, are from rougher runs with fewer k-points, on the structure relaxed from parallel spins. With the two compared states relaxed and with the full k-points, this state lies 5.4 meV per N below parallel spins. Most of the moment lies outside the spheres of the atoms that count as magnetic, so these energies aren't couplings between those atoms' spins. The list leaves out the starts that lost their opposed spins, or that were compared only on other k-points. With the full k-points, the start that is lowest in the list ends 0.2 meV per N above this order, before either is relaxed. On the structure relaxed from parallel spins, this order lies 3.4 meV per N below them with the full k-points, and 3.0 below them with a finer mesh.", "In its magnetic order, a distortion strains the crystal by up to 1.0%, which is averaged out in the structure that is given.", "In r²SCAN+rVV10, a gap as narrow as this crystal's is often half the real one, or less."]}}